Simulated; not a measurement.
{"formula": "Hf(SeO3)2", "space_group": "R3", "property": "phonon spectrum", "method": {"name": "harmonic phonons by finite displacements in r²SCAN+rVV10", "program": "Our DFT code for the forces and phonopy 4.13 for the interpolation, with our own scripts for the force constants and sums", "known_error": "In our tests of r²SCAN, 11 of 136 crystals with a measured structure had an imaginary mode, and in 7 crystals whose lowest mode was at 20i to 73i cm⁻¹, VASP's lay within 9 cm⁻¹ of it."}, "notes": ["The force constants are from frozen waves at 4 distinct wavevectors, on a superlattice that is at least 10 Å across. One further wave was calculated apart, and the interpolation doesn't use it.", "The LO–TO splitting is from Born charges and ε∞ found by perturbation theory in our DFT code with r²SCAN.", "Wavevectors q are in the reciprocal axes of the conventional cell.", "The values leave out spin–orbit coupling.", "The remaining notes are on the crystal's structure and ground state.", "The gap in r²SCAN+rVV10 is typically 20 to 30% too narrow, by our tests."], "caution": "Some of these results are doubtful; see the notes after them.", "structure": {"cell": {"a": 5.049, "c": 18.579}, "sites": [["Hf", "3a", 0, 0, 0], ["Se", "3a", 0, 0, 0.2266], ["Se", "3a", 0, 0, 0.4408], ["O", "9b", 0.048, 0.6998, 0.9327], ["O", "9b", 0.0491, 0.3477, 0.0679]], "relaxed_in": "r²SCAN+rVV10", "starting_structure": "a calculated one from the Alexandria database"}, "values": {"has_imaginary_modes": null, "highest_frequency_cm-1": 933, "optical_frequencies_at_gamma_cm-1": [93, 93, 132, 132, 169, 185, 205, 205, 243, 243, 330, 344, 358, 395, 395, 415, 415, 450, 691, 691, 726, 726, 855, 925], "frequencies_at_zone_boundary_cm-1": {"q = (1/2, 0, 1/2)": [27, 55, 107, 114, 123, 138, 145, 156, 178, 183, 214, 249, 265, 298, 336, 354, 406, 415, 424, 427, 438, 698, 716, 729, 866, 875, 910], "q = (0, 0, 3/2)": [32, 32, 42, 85, 85, 145, 145, 168, 188, 210, 210, 233, 233, 344, 347, 395, 395, 408, 416, 416, 454, 691, 691, 726, 726, 906, 933], "q = (0, 1/2, 1)": [34, 59, 104, 112, 119, 132, 147, 164, 178, 184, 213, 246, 266, 299, 335, 364, 404, 415, 423, 425, 436, 703, 721, 726, 850, 881, 910]}, "dispersion_cm-1": {"(ζ, 0, 0)": {"ζ = 0": [0, 0, 0, 93, 93, 132, 137, 169, 185, 205, 226, 243, 250, 330, 344, 358, 395, 395, 415, 441, 450, 691, 714, 726, 855, 882, 925], "ζ = 3/4": [27, 45, 71, 101, 111, 136, 143, 164, 185, 208, 213, 239, 250, 325, 336, 374, 401, 406, 421, 429, 444, 698, 718, 721, 803, 894, 923], "ζ = 3/2": [34, 59, 104, 112, 119, 132, 147, 164, 178, 184, 213, 246, 266, 299, 335, 364, 404, 415, 423, 425, 436, 703, 721, 726, 850, 881, 910]}, "(ζ, ζ, 0)": {"ζ = 0": [0, 0, 0, 93, 93, 132, 137, 169, 185, 205, 226, 243, 250, 330, 344, 358, 395, 395, 415, 441, 450, 691, 714, 726, 855, 882, 925], "ζ = 1/3*": [47, 88, 100, 112, 126, 135, 140, 153, 158, 210, 213, 232, 275, 290, 338, 360, 406, 417, 420, 422, 435, 708, 714, 730, 858, 889, 902], "ζ = 1/2": [34, 59, 104, 112, 119, 132, 147, 164, 178, 184, 213, 246, 266, 299, 335, 364, 404, 415, 423, 425, 436, 703, 721, 726, 850, 881, 910]}, "(0, 0, ζ)": {"ζ = 0": [0, 0, 0, 93, 93, 132, 132, 170, 190, 205, 205, 243, 243, 343, 349, 395, 395, 412, 415, 415, 450, 691, 691, 726, 726, 915, 925], "ζ = 3/4*": [20, 23, 29, 83, 96, 135, 142, 169, 189, 207, 207, 237, 240, 344, 348, 394, 395, 410, 415, 416, 452, 691, 691, 724, 727, 909, 930], "ζ = 3/2": [32, 32, 42, 85, 85, 145, 145, 168, 188, 210, 210, 233, 233, 344, 347, 395, 395, 408, 416, 416, 454, 691, 691, 726, 726, 906, 933]}}, "density_of_states": {"bin_width_cm-1": 50, "percent_of_modes": [2, 7, 15, 9, 10, 4, 6, 4, 18, 0, 0, 0, 0, 1, 10, 0, 1, 5, 4], "percent_imaginary": 1.9}, "mean_frequency_cm-1": null, "zero_point_energy_meV_per_atom": null, "vibrational_entropy_J_per_K_mol_atoms": null, "isochoric_heat_capacity_J_per_K_mol_atoms": null}, "ground_state": {"method": "r²SCAN+rVV10", "program": "our DFT code", "energy_above_hull_meV_per_atom": 45, "magnetic_order": "none"}, "notes_on_the_results": {"notes": ["It isn't settled whether any mode is imaginary. Although no mode is imaginary at the wavevectors that were calculated, the interpolation makes 1.9% of the modes between them imaginary, down to 45i cm⁻¹. Calculated directly at q = (0, 1/4, 1/2), where it gave 43i, the lowest mode is 31 cm⁻¹. At its other dips, calculated directly, the lowest mode is 27 cm⁻¹ at q = (1/4, 0, 1).", "The optical frequencies at Γ are without the shift of the longitudinal modes, which takes none above the highest.", "The zone's boundary is listed only where a wave doubles the cell. The softest mode there has 40% of its kinetic energy on Se, 38% on Hf and 22% on O. O moves furthest.", "The sums over the modes don't count as values, since they need every mode to be real, which is in doubt. With every imaginary mode, which is 1.9% of all, taken as a real one of the same size, the sums over the zone give a mean frequency of 364 cm⁻¹, a zero-point energy of 67.7 meV per atom, and at 298 K an entropy of 22.4 and a heat capacity of 18.8 J/(K·mol of atoms). The lowest gap in the spectrum runs from 275 to 290 cm⁻¹.", "The dispersion's lines are in the reciprocal axes of the conventional cell, and run from Γ up to the wave that doubles the primitive cell. A point with * is interpolated, which is least sure for the lowest branches, and can make a real mode imaginary. At ζ = 0 the longitudinal modes have their shift for that direction. Here the interpolation may well make the lowest modes too soft.", "The remaining notes are on the crystal's structure and ground state.", "The crystal lies 45 meV per atom above another structure of this formula, one built by analogy with a form of TiSe₂O₆, in space group P2_1/c."]}, "run_times": {"this_property": ["Our DFT code, r²SCAN+rVV10 single point, 21 runs (9 atoms): from 20 s to 30 s (both of those: 128 k-points) on 4 vCPUs (Intel Xeon), summing to 9.1 min.", "Our DFT code, r²SCAN+rVV10 single point, 117 runs: from 6 s (18 atoms, 64 k-points) to 58 s (36 atoms, 24 k-points) on 16 vCPUs, summing to 43 min.", "Our DFT code, r²SCAN DFPT permittivity and Born charges with their ground state (9 atoms, 81 k-points, further k-points of its own for the field's response): 11 s on 16 vCPUs (Intel Xeon).", "phonopy, phonon spectrum and thermal properties from given force constants (9 atoms): 3 s on 4 vCPUs (AMD EPYC).", "phonopy, phonon density of states from given force constants (9 atoms): 3 s on 4 vCPUs (AMD EPYC).", "phonopy, phonon dispersion from given force constants (9 atoms): 2 s on 4 vCPUs (AMD EPYC).", "Together these used 12 vCPU-hours."]}}